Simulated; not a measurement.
{"formula": "Mn4BiSb3", "space_group": "Pmm2", "property": "magnetocrystalline anisotropy and orbital moments", "method": {"name": "r²SCAN with spin–orbit coupling, in the projected form, by second variation, summed by tetrahedra, without the spins' canting", "program": "dft", "known_error": "On 20 ferromagnetic metals in our tests, given their measured structures and orders, it had the measured easy direction for 16 and the anisotropy constant within a factor of two for 10, but another order can reverse its sign. r²SCAN has no unique form for spins that can tilt. On 60 random magnets with small cells, in the DFT code but with smearing, older PAW data and coarser k-meshes, the spin–orbit part in its multicollinear form, which we trust less, differed from the projected form's by a median of 21%, and had the other sign for 6."}, "notes": ["The anisotropy field is 2K/M, the magnetic hardness is √(K/μ₀M²), and the bound on the energy product is for a coercivity as large as that field.", "With so heavy an element, second variation can be a third off a self-consistent result.", "The anisotropy is for 0 K, and includes the dipolar energy. We haven't tested the orbital moments against measurements.", "An element's sites are numbered as they come in the structure.", "The remaining notes are on the crystal's structure and ground state.", "r²SCAN can give a metal moments that are too large, or that the real one lacks, and can choose the wrong order.", "r²SCAN's large moments on Mn made several metals' volumes over 5% too large in our tests."], "structure": {"cell": {"a": 4.191, "b": 5.869, "c": 7.251}, "sites": [["Mn", "2g", 0, 0.2533, 0], ["Mn", "2h", 0.5, 0.2541, 0.4863], ["Bi", "1a", 0, 0, 0.6607], ["Sb", "1b", 0, 0.5, 0.3288], ["Sb", "1c", 0.5, 0, 0.1586], ["Sb", "1d", 0.5, 0.5, 0.8253]], "relaxed_in": "r²SCAN", "starting_structure": "a calculated one from the Materials Project"}, "values": {"anisotropy_constant_MJ_per_m3": 1.34, "anisotropy_energy_meV_per_magnetic_atom": 0.37, "easy_axis": "b", "hard_axis": "c", "direction_is_clear_of_the_k_point_error": true, "anisotropy_field_T": 3.4, "magnetic_hardness_parameter": 1.31, "bound_on_the_energy_product_kJ_per_m3": 196, "spin_magnetisation_T": 0.99, "orbital_moments_μB": {"spins along b": {"Mn1": 0.035, "Mn2": 0.04, "Bi": 0.063, "Sb1": 0.017, "Sb2": 0.019, "Sb3": 0.022}, "spins along a": {"Mn1": 0.057, "Mn2": 0.051, "Bi": 0.063, "Sb1": 0.016, "Sb2": 0.02, "Sb3": 0.019}}}, "ground_state": {"method": "r²SCAN", "program": "dft", "energy_above_hull_meV_per_atom": 3, "magnetic_order": "ferromagnetic"}, "notes_on_the_results": {"notes": ["Spin–orbit coupling is added to the collinear state by second variation. In r²SCAN the spin moments within atomic spheres are Mn1 3.96, Mn2 3.94, Bi −0.18, Sb1 −0.16, Sb2 −0.17, Sb3 −0.17 μB.", "The easiest direction is b. Spins along a cost 0.373 meV per magnetic atom more, and along c, the hardest, 0.422. The barrier between the first two is K = 1.34 MJ/m³, to within about 0.13 from the k-points and how they are summed.", "In meV per magnetic atom, the energy along a less that along b is made of +0.352 from spin–orbit coupling in second variation with smearing, −0.042 from removing the smearing and +0.063 from the dipolar fields between the atoms (without a sample's shape). Half the change in each element's spin–orbit energy is Mn −0.136, Bi +0.647, Sb −0.011. That splits what two elements cause together equally between them, and would add up to the first part if second order were exact. Here the shares add up to +0.499, which is far from it, so they are at best a rough guide to which element causes the anisotropy.", "Orbital moments are means over a site's atoms, projected on orthogonalised (Löwdin) atomic orbitals, in second variation, and positive where parallel to the atom's spin.", "The dipolar part is summed over the spin density of the run without spin–orbit coupling. It leaves out each atom's field on itself, taking an atom to be all the points that lie nearest to it. With touching spheres as the atoms, it would be +0.060 meV per magnetic atom, in place of +0.063.", "In its projected form, r²SCAN sees the spin density only along the direction that is being tested, so a tilt of the spins away from that direction has no exchange field. Symmetry lets the spins cant when they lie along some of these directions. The projected form leaves out the energy of that canting, which can exceed the whole anisotropy, and reverse its sign.", "The finest k-mesh has 6,750 points. The directions' energies are summed on it by tetrahedra, which have no smearing but converge more slowly with the k-mesh. The density, the spin and orbital moments and the elements' shares have a Gaussian smearing of 0.1 eV. The PAW data and the cutoff, of 528 eV, are the defaults of the DFT code."]}, "run_times": {"this_property": ["r²SCAN single point (8 atoms, 250 k-points, spin-polarised): 62 s on 4 vCPUs (Intel Xeon).", "NumPy and SciPy, dipolar sum over the spin density: 7 s on 4 vCPUs (Intel Xeon).", "r²SCAN single point with force-theorem magnetic anisotropy, continued from the converged state, 2 runs (8 atoms, 250 k-points, spin-polarised): 7.7 min (2,000-point k-mesh for the non-self-consistent bands) and 16 min (6,750-point k-mesh for the non-self-consistent bands) on 4 vCPUs (Intel Xeon).", "Together these used 1.7 vCPU-hours."]}}